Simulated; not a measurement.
{"formula": "CrZn15", "space_group": "P-6m2", "property": "altermagnetism and spin splitting", "method": {"name": "r²SCAN", "program": "dft", "known_error": "Its classing of a given order agreed with a second analysis for all 137 antiferromagnets in our tests, so it is as sure as the calculated order and structure."}, "notes": ["These values belong to the calculated collinear order, which may well not be the real one, and another order would have others.", "The remaining notes are on the crystal's structure and ground state.", "r²SCAN puts the magnetic metals Cr, Fe and Co too low in energy beside many of their compounds, so one that has been made can seem unstable, most of all where that element is among its competing phases.", "r²SCAN can give a metal moments that are too large, or that the real one lacks, and can choose the wrong order."], "caution": "The crystal's structure or ground state is in some doubt; see the notes after the results.", "structure": {"cell": {"a": 5.483, "c": 8.68}, "sites": [["Cr", "1a", 0, 0, 0], ["Zn", "1b", 0, 0, 0.5], ["Zn", "2h", "1/3", "2/3", 0.2499], ["Zn", "3j", 0.5015, 0.4985, 0], ["Zn", "3k", 0.4997, 0.5003, 0.5], ["Zn", "6n", 0.834, 0.166, 0.2516]], "relaxed_in": "r²SCAN", "starting_structure": "a calculated one from the Alexandria database"}, "values": {"is_altermagnet": false, "largest_spin_moment_within_a_sphere_μB": 3.39}, "ground_state": {"method": "r²SCAN", "program": "dft", "energy_above_hull_meV_per_atom": 22, "magnetic_order": "antiferromagnetic"}, "notes_on_the_results": {"notes": ["In the calculated order, spins are opposed in 2/3 of the Cr–Cr pairs at 5.48 Å. The real crystal's pattern can be another.", "It isn't an altermagnet, since a translation takes one spin's atoms to the other's, which makes the two spins' bands the same at every k-point. None of the orders that were searched is one.", "The remaining notes are on the crystal's structure and ground state.", "A non-collinear magnetic order, of which none was calculated, is likely to be lower."]}}